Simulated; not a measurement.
{"material": "amorphous SiO₂/largely crystalline HfO₂ with an oxide layer of 75% Al and 25% Ge", "family": "dipole layers between amorphous silica and largely crystalline hafnia", "design": {"dopant": "Ge", "codopant": "Al", "share": 75}, "added_cations_1e14_per_cm2": {"Al": 5.44, "Ge": 1.81}, "method": "Learned potentials made this structure. NEP89 quenched the two films, and PET-MAD relaxed them, and then, with every mass set to 25 u, melted the middle of the stack at 5000 K, held it at 3200 K for 4.5 ps, cooled it to 1400 K in 9 ps and then to 100 K, and relaxed it. r²SCAN at 500 eV (PAW, Γ point, dipole correction) then relaxed it for up to 12 steps, towards 0.12 eV/Å. Atoms tagged 0 stayed where the potentials put them, and those tagged 2 moved as one body. The undoped stacks' and crystalline oxides' values were calculated beforehand in the DFT code, with the same PAW files. A threshold shift is the vacuum step of a blank, which is the same stack with a layer of HfO₂, less this stack's.", "check_against_measurements": "This method missed its check: for six elements, differences between mean shifts were 0.32 V off, where 0.25 was allowed and predicting no change gives 0.44. That supports a large change's direction, and not its size. The other quantities are unchecked. Measured with Al alone, in other stacks: +40 mV for each 10¹⁴/cm² (Suarez-Segovia et al., IEEE Electron Device Letters), and +0.12 V for 0.56 nm of its oxide (Zheng et al., IEEE Transactions on Electron Devices, 2022). No measured shift was compared for Ge.", "limits": "There is no silicon channel, gate metal or fixed charge, and the layer was put at the interface by hand. The potentials have no explicit long-range electrostatics. PET-MAD's energies favour large dipoles more than r²SCAN's do, so it probably exaggerates differences between layers. The slab's free faces can set its gap. The melt's height is fixed by an assumed volume for each oxide, which the added thickness mostly repeats.", "note": "This is one small glass. Its step scatters from glass to glass by 0.6 to 1.2 V, depending on the layer, so only the mean of many is a prediction. A state's shares are as the DFT code divides it among the atoms, and another division would give other shares.", "zero_of_the_shifts": "The blank only adds HfO₂ to HfO₂, which should shift nothing, yet its vacuum step lies 0.26 ± 0.05 V from that of the stack with no layer, for an unknown cause. So the zero of these shifts is unsure by about that much, and those from the blank were mostly more negative than the measured ones.", "threshold_shift_of_all_cells_V": {"mean": 0.224, "standard_error": 0.083, "cells": 125, "mean_from_the_stack_with_no_layer": 0.476}, "r2SCAN": {"vacuum_step_hafnia_less_silica_eV": -1.836, "slab_gap_eV": 4.188, "highest_filled_state_shares": {"O": 0.96, "Si": 0.03, "Hf": 0.01, "Al": 0.01, "Ge": 0.0}, "lowest_empty_state_shares": {"O": 0.4, "Si": 0.0, "Hf": 0.6, "Al": 0.0, "Ge": 0.0}, "threshold_shift_V": 0.244, "largest_force_left_eV_per_angstrom": 0.108, "dopants": {"Al": {"effective_coordination_number": 4.28, "oxygen_bond_angstrom": 1.818, "share_of_its_oxygens_on_Si": 0.09, "share_of_its_oxygens_on_Hf": 0.86}, "Ge": {"effective_coordination_number": 3.91, "oxygen_bond_angstrom": 1.738, "share_of_its_oxygens_on_Si": 0.29, "share_of_its_oxygens_on_Hf": 0.29}}, "Si_O_Si_bridges": 44, "oxygens_on_one_Si": 8, "O_O_bonds": 0}, "structure_from_the_learned_potentials": {"cell_angstrom": [10.5, 10.5, 28.0], "elements": "O O O Si O Si O Si O O O Si Si O Si O Si O O Si O O O Si Si O O O Si Si O Si O Si O Si O Si O Si O O Si O Si O O O O Si O O O O O O O O O O Si O Si O Si O O O O O Si O O O O O Hf O Hf Hf Hf Hf O O O O Hf O O Hf O O Hf O O Hf O O Hf O O O Hf O O O O Hf O Hf Hf O O O Hf O Hf O Hf O Hf O O Hf O O O O O O O O O O Hf Hf O Hf O Hf O O Hf O Al O Al O O O O Ge O O O Ge O Al Al O Al O O Al O", "tags": "000101100101110000010110110111000110101010011011010010101100001101010001111121112211212122222212221121112121221222111212111222212112112122122112111111111111111111111", "positions_angstrom": [[5.747, 2.725, 7.477], [1.735, 3.892, 5.508], [0.318, 4.396, 7.655], [6.139, 3.197, 8.983], [6.294, 5.914, 7.337], [3.473, 4.252, 10.495], [10.146, 4.929, 10.209], [0.259, 4.372, 6.027], [9.318, 0.576, 5.246], [6.735, 7.935, 11.826], [5.131, 6.697, 5.241], [9.742, 8.769, 10.922], [0.858, 4.943, 9.094], [9.128, 5.43, 15.33], [8.843, 1.992, 5.907], [10.344, 5.91, 5.624], [7.461, 5.685, 8.439], [9.013, 8.357, 5.886], [1.593, 8.544, 7.61], [6.793, 9.191, 10.791], [6.5, 4.325, 5.286], [5.694, 9.031, 9.612], [9.853, 10.044, 12.038], [5.953, 2.95, 5.888], [1.611, 8.06, 9.132], [2.371, 8.691, 15.201], [3.918, 0.04, 8.473], [10.432, 4.952, 12.814], [0.026, 5.143, 14.394], [4.284, 8.972, 8.824], [9.634, 3.344, 5.417], [9.035, 6.769, 6.088], [1.346, 0.962, 8.279], [9.689, 5.67, 11.569], [6.63, 2.009, 9.966], [6.416, 5.857, 5.707], [0.501, 8.918, 9.944], [2.049, 9.017, 6.128], [6.588, 0.054, 11.641], [10.226, 0.905, 8.31], [6.999, 6.421, 9.796], [4.352, 7.884, 7.58], [3.193, 3.701, 6.236], [1.283, 6.498, 9.047], [6.858, 6.364, 11.418], [0.735, 9.336, 5.27], [3.063, 8.426, 9.753], [3.324, 5.855, 10.904], [9.304, 1.963, 7.476], [6.88, 1.68, 11.552], [8.743, 6.346, 7.661], [9.842, 10.011, 7.583], [8.125, 5.495, 11.905], [4.4, 3.028, 5.323], [8.326, 9.079, 10.197], [3.531, 5.275, 6.717], [4.842, 3.983, 9.596], [2.12, 4.047, 9.581], [7.236, 1.981, 5.571], [2.794, 10.474, 6.235], [9.833, 9.723, 5.983], [7.792, 6.409, 5.133], [9.921, 1.176, 11.46], [0.542, 10.078, 18.159], [3.943, 6.858, 6.343], [9.86, 1.097, 9.867], [7.516, 4.09, 8.756], [8.499, 1.765, 11.988], [2.828, 7.73, 5.53], [3.059, 2.506, 7.358], [2.815, 0.906, 7.588], [6.043, 2.642, 12.483], [5.868, 1.114, 17.177], [9.383, 7.956, 19.194], [2.693, 2.737, 14.437], [8.131, 7.922, 17.06], [0.454, 5.406, 22.437], [2.135, 7.601, 19.216], [7.395, 1.744, 18.588], [1.411, 10.159, 16.281], [2.205, 8.071, 21.332], [7.453, 5.407, 22.437], [9.221, 2.693, 19.133], [0.715, 7.426, 16.966], [7.455, 6.659, 20.853], [0.65, 0.609, 14.638], [9.203, 8.07, 21.335], [2.529, 1.207, 16.779], [7.452, 3.935, 21.049], [5.7, 2.82, 21.339], [0.453, 9.186, 21.049], [9.202, 4.259, 22.864], [7.455, 0.155, 22.443], [7.451, 1.409, 20.861], [5.846, 8.082, 19.22], [0.454, 0.154, 22.443], [5.708, 9.508, 22.864], [2.203, 4.257, 22.866], [0.391, 1.461, 18.793], [3.703, 10.0, 18.284], [7.456, 9.188, 21.046], [5.87, 5.77, 17.757], [9.481, 3.984, 17.036], [5.643, 2.45, 19.294], [5.698, 1.451, 22.815], [3.513, 3.364, 11.826], [2.202, 6.699, 22.804], [9.483, 7.44, 15.638], [5.703, 6.702, 22.807], [3.952, 5.407, 22.435], [3.992, 1.501, 18.471], [3.95, 3.934, 21.047], [9.201, 9.506, 22.867], [9.205, 1.449, 22.815], [9.249, 10.229, 14.224], [0.775, 4.687, 17.879], [2.112, 3.264, 16.369], [2.201, 1.447, 22.818], [7.317, 6.757, 18.576], [5.701, 4.261, 22.861], [0.414, 6.46, 18.75], [3.835, 7.232, 16.769], [5.415, 4.501, 15.379], [2.201, 2.817, 21.342], [0.453, 6.658, 20.852], [3.954, 6.66, 20.851], [2.206, 9.505, 22.862], [0.824, 6.531, 14.67], [9.206, 6.7, 22.809], [5.345, 2.05, 14.908], [8.958, 5.536, 18.27], [0.453, 1.407, 20.86], [2.181, 2.336, 19.153], [2.968, 0.189, 13.229], [9.201, 2.819, 21.341], [3.959, 8.12, 18.545], [3.95, 1.408, 20.86], [5.706, 8.071, 21.332], [4.116, 3.207, 17.222], [3.956, 0.154, 22.442], [3.958, 9.187, 21.048], [0.679, 1.803, 12.194], [4.543, 3.489, 13.606], [0.453, 3.934, 21.05], [9.32, 9.246, 17.907], [5.618, 5.665, 12.167], [5.76, 3.012, 16.349], [0.424, 3.856, 15.243], [0.191, 2.299, 17.02], [2.765, 5.2, 16.245], [7.538, 3.134, 17.021], [3.642, 9.304, 13.987], [9.875, 9.506, 16.087], [7.628, 0.384, 14.92], [5.004, 9.621, 14.984], [3.984, 6.368, 12.444], [8.452, 0.142, 18.38], [1.814, 1.468, 13.498], [2.186, 6.893, 15.872], [3.546, 5.395, 13.772], [4.547, 5.494, 16.568], [3.835, 8.075, 12.754], [8.95, 8.312, 14.007], [5.957, 0.496, 15.428], [9.918, 7.287, 11.537]]}, "structure_after_r2SCAN": {"cell_angstrom": [10.5, 10.5, 28.0], "elements": "O O O Si O Si O Si O O O Si Si O Si O Si O O Si O O O Si Si O O O Si Si O Si O Si O Si O Si O Si O O Si O Si O O O O Si O O O O O O O O O O Si O Si O Si O O O O O Si O O O O O Hf O Hf Hf Hf Hf O O O O Hf O O Hf O O Hf O O Hf O O Hf O O O Hf O O O O Hf O Hf Hf O O O Hf O Hf O Hf O Hf O O Hf O O O O O O O O O O Hf Hf O Hf O Hf O O Hf O Al O Al O O O O Ge O O O Ge O Al Al O Al O O Al O", "tags": "000101100101110000010110110111000110101010011011010010101100001101010001111121112211212122222212221121112121221222111212111222212112112122122112111111111111111111111", "positions_angstrom": [[5.747, 2.725, 7.477], [1.735, 3.892, 5.508], [0.318, 4.396, 7.655], [6.162, 3.167, 8.979], [6.294, 5.914, 7.337], [3.45, 4.092, 10.458], [10.137, 4.854, 10.147], [0.259, 4.372, 6.027], [9.318, 0.576, 5.246], [6.693, 7.868, 11.831], [5.131, 6.697, 5.241], [9.749, 8.603, 10.884], [0.88, 4.892, 9.084], [9.085, 4.966, 15.23], [8.843, 1.992, 5.907], [10.344, 5.91, 5.624], [7.461, 5.685, 8.439], [9.013, 8.357, 5.886], [1.593, 8.544, 7.61], [6.806, 9.085, 10.752], [6.5, 4.325, 5.286], [5.705, 8.997, 9.58], [9.791, 9.871, 12.011], [5.953, 2.95, 5.888], [1.639, 8.007, 9.115], [2.357, 8.252, 15.077], [3.918, 0.04, 8.473], [10.344, 4.62, 12.707], [-0.026, 4.671, 14.296], [4.283, 8.969, 8.816], [9.634, 3.344, 5.417], [9.035, 6.769, 6.088], [1.346, 0.962, 8.279], [9.682, 5.526, 11.536], [6.674, 1.968, 9.936], [6.416, 5.857, 5.707], [0.507, 8.829, 9.931], [2.049, 9.017, 6.128], [6.65, -0.036, 11.577], [10.226, 0.905, 8.31], [6.983, 6.402, 9.792], [4.352, 7.884, 7.58], [3.193, 3.701, 6.236], [1.348, 6.436, 9.035], [6.842, 6.303, 11.41], [0.735, 9.336, 5.27], [3.079, 8.396, 9.747], [3.272, 5.667, 10.904], [9.304, 1.963, 7.476], [6.921, 1.586, 11.507], [8.743, 6.346, 7.661], [9.842, 10.011, 7.583], [8.117, 5.439, 11.877], [4.4, 3.028, 5.323], [8.33, 8.886, 10.159], [3.531, 5.275, 6.717], [4.84, 3.896, 9.592], [2.095, 3.923, 9.546], [7.236, 1.981, 5.571], [2.794, 10.474, 6.235], [9.833, 9.723, 5.983], [7.792, 6.409, 5.133], [9.904, 1.024, 11.458], [0.615, 9.542, 18.04], [3.943, 6.858, 6.343], [9.837, 0.991, 9.865], [7.516, 4.09, 8.756], [8.519, 1.693, 11.964], [2.828, 7.73, 5.53], [3.059, 2.506, 7.358], [2.815, 0.906, 7.588], [6.052, 2.495, 12.464], [5.874, 0.579, 17.061], [9.359, 7.45, 19.068], [2.672, 2.398, 14.373], [8.111, 7.482, 16.952], [0.391, 4.854, 22.3], [2.094, 7.068, 19.088], [7.342, 1.213, 18.454], [1.437, 9.721, 16.17], [2.142, 7.518, 21.195], [7.39, 4.855, 22.3], [9.125, 2.229, 19.006], [0.674, 6.917, 16.848], [7.392, 6.107, 20.716], [0.642, 0.196, 14.551], [9.14, 7.518, 21.198], [2.567, 0.762, 16.602], [7.389, 3.383, 20.912], [5.638, 2.267, 21.202], [0.39, 8.633, 20.912], [9.139, 3.707, 22.727], [7.392, -0.398, 22.306], [7.388, 0.856, 20.724], [5.801, 7.593, 19.092], [0.391, -0.398, 22.306], [5.645, 8.955, 22.728], [2.141, 3.705, 22.73], [0.22, 0.896, 18.671], [3.629, 9.498, 18.13], [7.393, 8.636, 20.909], [5.835, 5.309, 17.655], [9.423, 3.475, 16.926], [5.6, 1.907, 19.164], [5.636, 0.899, 22.678], [3.503, 3.181, 11.775], [2.139, 6.147, 22.668], [9.44, 6.983, 15.515], [5.64, 6.15, 22.67], [3.889, 4.854, 22.298], [3.908, 1.001, 18.352], [3.887, 3.381, 20.91], [9.138, 8.954, 22.73], [9.142, 0.897, 22.678], [9.254, 9.818, 14.17], [0.724, 4.149, 17.749], [2.056, 2.82, 16.338], [2.138, 0.895, 22.681], [7.291, 6.287, 18.448], [5.638, 3.709, 22.724], [0.379, 5.941, 18.61], [3.805, 6.786, 16.643], [5.389, 4.077, 15.312], [2.138, 2.264, 21.205], [0.39, 6.106, 20.715], [3.891, 6.107, 20.715], [2.143, 8.952, 22.725], [0.794, 6.048, 14.575], [9.143, 6.148, 22.672], [5.309, 1.624, 14.809], [8.916, 5.047, 18.14], [0.39, 0.854, 20.723], [2.086, 1.777, 19.002], [2.972, -0.121, 13.212], [9.138, 2.267, 21.204], [3.91, 7.636, 18.432], [3.888, 0.856, 20.723], [5.643, 7.518, 21.196], [4.097, 2.732, 17.149], [3.893, -0.398, 22.306], [3.895, 8.634, 20.912], [0.702, 1.567, 12.173], [4.492, 3.166, 13.574], [0.39, 3.382, 20.913], [9.388, 8.747, 17.794], [5.628, 5.54, 12.116], [5.713, 2.573, 16.258], [0.37, 3.362, 15.119], [0.144, 1.775, 16.906], [2.732, 4.736, 16.198], [7.471, 2.651, 16.927], [3.626, 8.956, 13.904], [9.895, 9.039, 15.989], [7.637, 0.015, 14.823], [5.029, 9.185, 14.861], [3.979, 6.118, 12.423], [8.668, -0.271, 18.338], [1.789, 1.126, 13.468], [2.175, 6.42, 15.723], [3.584, 5.181, 13.801], [4.508, 5.069, 16.475], [3.773, 7.823, 12.605], [8.945, 7.911, 13.906], [5.954, 0.077, 15.294], [9.995, 7.134, 11.518]]}, "run_times": ["melt and quench of 2 cells with the learned potential PET-MAD, 64 runs (165 atoms): 2,256 to 6,742 s each on 4 vCPUs (AMD EPYC, Intel Xeon).", "r²SCAN relaxation, 128 runs (165 atoms): 96 to 715 s each on 16 vCPUs (AMD EPYC, Intel Xeon).", "HSE06 single point, 4 runs (165 atoms): 383 to 537 s each on 16 vCPUs (AMD EPYC)."]}